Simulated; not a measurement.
{"formula": "Na2Cd(SO4)2·2H2O", "space_group": "P2_1/c", "property": "spin–orbit splittings at the band edges", "method": {"name": "r²SCAN with spin–orbit coupling", "program": "dft", "known_error": "In our tests on 11 semiconductors with no atom heavier than tellurium, r²SCAN's split-off energies were typically 5% under the measured ones (in Carrier and Wei, arXiv:cond-mat/0403409), while its gaps are usually too narrow, and its spin splittings have had only one test against measurement (Sakano et al., arXiv:1205.3005)."}, "notes": ["The bands, and so the gap, were made self-consistent with spin–orbit coupling, with no atom moved.", "The crystal has an inversion, which with time reversal keeps every level twofold, so no band's spins are split.", "Coordinates of k are in the reciprocal axes of the conventional cell.", "The remaining notes are on the crystal's structure and ground state.", "The gap in r²SCAN is typically 20 to 30% too narrow, by our tests."], "values": {"r²SCAN_gap_without_the_coupling_eV": 4.93, "r²SCAN_gap_with_the_coupling_eV": 4.93, "valence_top_at": "zone-boundary point k = (0.5, 0, 0)", "conduction_bottom_at": "Γ", "valence_spin_splitting_meV": 0, "valence_spin_splitting_coefficient_α_eV_Å": 0, "conduction_spin_splitting_meV": 0, "conduction_spin_splitting_coefficient_α_eV_Å": 0}, "structure": {"cell": {"a": 5.863, "b": 12.977, "c": 5.577, "beta": 106.54}, "sites": [["Na", "4e", 0.4155, 0.1163, 0.7312], ["Cd", "2a", 0, 0, 0], ["H", "4e", 0.0951, 0.2118, 0.9887], ["H", "4e", 0.3238, 0.163, 0.1727], ["S", "4e", 0.2392, 0.6178, 0.0826], ["O", "4e", 0.0036, 0.6659, 0.0244], ["O", "4e", 0.1973, 0.1502, 0.0159], ["O", "4e", 0.2477, 0.5408, 0.8855], ["O", "4e", 0.2922, 0.5615, 0.3265], ["O", "4e", 0.4296, 0.6942, 0.0948]], "relaxed_in": "r²SCAN", "starting_structure": "a measured one from the Crystallography Open Database"}, "ground_state": {"method": "r²SCAN", "program": "dft", "energy_above_hull_meV_per_atom": 0, "magnetic_order": "none"}, "notes_on_the_results": {"notes": ["Without the coupling, neither edge is a threefold level that lies clear of the other bands, so no split-off energy is given."]}, "run_times": {"this_property": ["r²SCAN+SOC single point with band energies (38 atoms, 24 k-points, with a search for the band edges over many further k-points): 29 s on 16 vCPUs (AMD EPYC)."]}}